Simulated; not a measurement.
{"title": "HF breaking the last Si–N back bond of (*NH)SiF(CH₃)₂, with NH₃ as the proton's relay, on α-cristobalite SiO₂(101) with 4.9 single silanols per nm²", "sort": "cleavage of the last back bond", "process": "chemical etching, by neutral molecules or atoms in a vacuum, with no ions, light or solvent", "equation": "(*NH)SiF(CH₃)₂ + HF(g) + NH₃(g) → *NH₂ + NH₃(g) + SiF₂(CH₃)₂(g)", "notation": "A star marks an atom that is bound to the rest of the solid, a dot a dangling bond, and (g) one molecule or atom in the gas.", "surface": "α-cristobalite SiO₂(101) with 4.9 single silanols per nm². In place of one OH, a further Si atom with CH₃, CH₃ and F was bound to the surface through NH.", "molecules": ["HF, hydrogen fluoride", "NH₃, ammonia"], "series": [{"series": "A molecule breaks one of a surface atom's bonds (the etchant: HF; the surface: α-cristobalite SiO₂(101) with 4.9 single silanols per nm²; the site: 1; the bond: to *NH (a back bond); the atom's end groups: F(CH₃)₂; the atom's bonds to the solid: 1; the added atom: Si through NH)", "what_changes": "the proton's relay", "here": "NH₃"}, {"series": "A molecule breaks one of a surface atom's bonds (the etchant: HF; the proton's relay: NH₃; the surface: α-cristobalite SiO₂(101) with 4.9 single silanols per nm²; the site: 1; the bond: to *NH (a back bond); the atom's bonds to the solid: 1; the added atom: Si through NH)", "what_changes": "the atom's end groups", "here": "F(CH₃)₂"}], "method": {"slab": "The slab was cut from the bulk crystal, with two sheets of tetrahedra. Its lowest layers are held at the bulk's places, and their cut bonds are capped with H. Its top was annealed with the learned potential PET-MAD-S 1.6, and r²SCAN+rVV10 then chose among several forms. For this record DFT relaxed all but the 40 held atoms of the slab's 122 (Si₃₃C₂H₂₂NO₆₃F), in a periodic cell of 12.86 by 12.86 Å at 99° (1.63 nm²) that is 25 Å high. The cell's sides and the held atoms' places were set beforehand, with our DFT code, another plane-wave PAW code.", "dft": "Plane-wave PAW DFT in VASP 6.6.1, with a cutoff of 500 eV, the Γ point alone, Gaussian smearing of 0.01 eV and a dipole correction. Each gas is one molecule in a box, at the same cutoff. The PAW datasets are VASP's C_GW_new, F_GW_new, H_GW, N_GW_new, O_GW_new and Si, whose projectors are applied in real space on slabs. Structures were converged on r²SCAN+rVV10's own forces, to 0.03 eV/Å unless a doubt says otherwise, by our optimiser, in which a learned potential only chooses the next point. Each energy is then a single point from a fresh start, with its total moment held at a whole number. Where a closed shell on a slab had orbitals that polarise easily, or a narrow gap, a start with opposed moments was tried too, and a triplet if that won, if the gap was narrow or, in r²SCAN+rVV10, if one atom had filled and empty levels close together. A molecule with a small gap was tried at other total moments. Other methods began from r²SCAN+rVV10's moments, and on a slab kept an open shell's total. The lowest state is given, and that search can miss a lower one. The values in HSE06-D3(BJ), rev-vdW-DF2 and RPBE are such single points on r²SCAN+rVV10's structures, and not those methods' own minima or saddles. RPBE has no dispersion term, so can put a state that dispersion binds, as it does a large adsorbed molecule, far too high. Short launches in RPBE start each run, seed its spins, and print the charges of r²SCAN+rVV10's orbitals, which they then hold still. Their energies and forces, of which VASP can warn, aren't used. HSE06's exact exchange is on VASP's coarser grid (PRECFOCK = Fast), which by an estimate puts about 1% of such cases off by 0.02 to 0.05 eV, or over 10% of a small value.", "search": "Paths were searched with the potential PET-MAD (PET-MAD-S 1.6, learned from r²SCAN without spin), with D3(BJ) added. From 1 choice of reacting atoms it relaxed 168 poses with the bonds half made, tried to climb from 24 of them to saddles, and drove the bonds from 16 other starts, and found 17 paths, repeats included. 6 of the lowest paths were then tried in DFT. The record gives one that runs downhill from the gas if there is one, and otherwise the lowest, preferring those without side reactions. Each saddle has a negative curvature in DFT, and was followed down on both sides. A lower path, or another reaction altogether, may exist. Any barrier between the gas and the path's start wasn't searched for in DFT. Beside those counts, a second search from 30 new starts, with another learned potential, offered DFT two further paths. The lowest product was also sought by a second search, from new starts. Adsorbed forms were then sought again, by 236 relaxations on PET-MAD, this time also keeping those in which a proton passes to a base. DFT relaxed 6 of the new forms, which gave the adsorbed complex.", "clusters": "A value “on a cluster” is the slab's in HSE06-D3(BJ), plus the named method's less HSE06-D3(BJ)'s on C2H14F2N2Si2, which is cut from each structure around the reacting atoms, with H on its 3 cut bonds. A gas is its own cluster. Those runs are PySCF's, all-electron and scalar-relativistic (X2C), with density fitting and no counterpoise correction. The functionals are in x2c-TZVPPall with added diffuse functions, and the VV10 and rVV10 terms are evaluated on densities that were converged without them. CCSD(T) is on restricted Hartree–Fock orbitals in x2c-TZVPPall, with a frozen core, and without the empty natural orbitals that MP2 and HSE06 hardly fill. MP2 adds those orbitals and the step to x2c-QZVPPall with diffuse functions, without extrapolating. Whatever the cluster leaves out, such as most of a molecule's binding by dispersion, stays the hybrid's. As a test of the cut, the change from r²SCAN+rVV10 to HSE06-D3(BJ) in the barrier differs by 0.03 eV between cluster and slab, or 5% of that value. In six steps of deposition, ωB97M-V's values on a cluster lay a mean 0.07 eV (6%) from its values on the whole slab in our DFT code, mostly binding more, and 0.19 eV (25%) for one adsorption.", "zero_point_terms": "They are harmonic, from the vibrations of 19 atoms at and around the reacting bonds, with all the others held. DFT's are from central differences of 0.03 Å, which soften the turning of an X–H, so that a free H₂'s or HF's reads up to about 200i cm⁻¹. "}, "known_errors": ["Where 17 saddles from the same search were set against experiments, mostly for small molecules on silicon and metals, r²SCAN+rVV10's energy from the gas was off by 0.38 eV on average (70% of their mean size), and too low in 16. Against seven measured activation energies of eliminations from silanes, halodisilanes and germanes in the gas, r²SCAN+rVV10 with zero-point terms was off by 0.18 eV on average (8%), and missed our mark on the changes between like reactions (0.28 eV off, or about 100% of their mean size). On those molecules ωB97M-V (7%) and CCSD(T) (5%) met our marks. The highest step of one atom's removal didn't predict the measured activation energies of eight whole etches of Si and SiO₂, and missed our mark. Three of those, all by halogens or their atoms, had a stage for which no path to a stable product was found, and the other five were off by 0.8 eV on average (about 80%). These checks, and any counts of repeated searches, are from calculations in our DFT code, another code. The quickest 26 of 28 steps that were searched afresh in both codes had the same sort of outcome, though in one a search found only a part of the path. Their r²SCAN+rVV10 barriers and other energies differed by a mean 0.018 eV (under 2%), and by at most 0.05 eV but for two reaction energies (0.13 and 0.28 eV), whose searches probably found different products. The other 2 weren't compared.", "In a random 44 steps with a whole barrier, a harder search from another seed moved that by a mean 0.04 eV (3%), and lowered no highest saddle by over 0.05 eV, but in two it found only a barrier 0.3 or 0.5 eV (5 or 48%) higher. Of eight with a partial or stray path, it lowered one by 1.05 eV (75% of those barriers' mean). Of 11 with no barrier, it gave a saddle in one. ", "Energies are electronic ones, extrapolated to no smearing, with no zero-point, thermal or entropy terms and no spin–orbit coupling. They hold for this slab and coverage, and the slab's size wasn't varied for this case.", "A lower adsorbed form may still lie nearby. "], "doubts": ["Some of these results are doubtful; see the notes after them."], "reacting_bonds": {"mechanism_searched": "The reacting Si atom gains F, and the N atom from which it parts gains H. The proton goes by way of NH₃, which takes it and gives up one of its own.", "site_and_mechanism": "by a relay", "bonds_to_form": ["Si112–F123", "N125–H124", "N111–H126"], "bonds_to_break": ["F123–H124", "N125–H126", "Si112–N111"]}, "outcome": "Three saddles were found on the path. The step's largest rise is from the adsorbed complex to the products apart.", "values": [{"quantity": "barrier", "definition": "The energy of saddle 3 less that of the adsorbed complex. It's the path's largest rise from a minimum to a later saddle. The path itself starts 0.46 eV above the latter, and no barrier between those two was calculated. Each method takes its own largest such value, among the sound states that it calculated, so in CCSD(T) on a cluster, RPBE and ωB97M-V on a cluster it's from the adsorbed complex to saddle 2.", "eV": {"r²SCAN+rVV10": 0.63, "CCSD(T) on a cluster": 0.65, "HSE06-D3(BJ)": 0.72, "rev-vdW-DF2": 0.73, "RPBE": 0.8, "ωB97M-V on a cluster": 0.61}, "agreement": "The slab's 3 methods with dispersion span 0.10 eV, or 16% of r²SCAN+rVV10's value.", "zero_point_term_to_add_eV": {"r²SCAN+rVV10": -0.02}}, {"quantity": "saddle's energy from the gas", "definition": "The energy of saddle 3 less that of the reactants apart. It's negative where the saddle lies below the gas's level. Each method takes its own largest such value, among the sound states that it calculated, so in CCSD(T) on a cluster, RPBE and ωB97M-V on a cluster it's from the reactants apart to saddle 2.", "eV": {"r²SCAN+rVV10": -1.05, "CCSD(T) on a cluster": -0.75, "HSE06-D3(BJ)": -0.86, "rev-vdW-DF2": -0.92, "RPBE": -0.11, "ωB97M-V on a cluster": -0.88}, "agreement": "The slab's 3 methods with dispersion agree on the sign, and span 0.19 eV, or 18% of r²SCAN+rVV10's value. RPBE, without dispersion, has the same sign as r²SCAN+rVV10.", "zero_point_term_to_add_eV": {"r²SCAN+rVV10": 0.2}}, {"quantity": "reverse barrier", "definition": "The energy of saddle 3 less that of the path's end. It's the largest such rise on the way back from the path's end. Each method takes its own largest such value, among the sound states that it calculated, so in CCSD(T) on a cluster, RPBE and ωB97M-V on a cluster it's from the path's end to saddle 2.", "eV": {"r²SCAN+rVV10": 0.32, "CCSD(T) on a cluster": 0.45, "HSE06-D3(BJ)": 0.32, "rev-vdW-DF2": 0.29, "RPBE": 0.66, "ωB97M-V on a cluster": 0.35}, "agreement": "The slab's 3 methods with dispersion span 0.03 eV, or 9% of r²SCAN+rVV10's value.", "zero_point_term_to_add_eV": {"r²SCAN+rVV10": 0.05}}, {"quantity": "largest rise", "definition": "Each method's own largest rise from one state to a later one, between the reactants and the products, among the states that it calculated. In r²SCAN+rVV10 it's from the adsorbed complex to the products apart.", "eV": {"r²SCAN+rVV10": 1.08, "CCSD(T) on a cluster": 0.9, "HSE06-D3(BJ)": 1.13, "rev-vdW-DF2": 1.07, "RPBE": 0.8, "ωB97M-V on a cluster": 0.99}, "agreement": "The slab's 3 methods with dispersion span 0.06 eV, or 6% of r²SCAN+rVV10's value.", "zero_point_term_to_add_eV": {"r²SCAN+rVV10": -0.15}}, {"quantity": "adsorption energy", "definition": "The energy of the adsorbed complex less that of the reactants apart. It's negative where the gas binds, and includes a proton's move to a base. Only places near the reacting sites were searched.", "eV": {"r²SCAN+rVV10": -1.68, "CCSD(T) on a cluster": -1.4, "HSE06-D3(BJ)": -1.58, "rev-vdW-DF2": -1.65, "RPBE": -0.92, "ωB97M-V on a cluster": -1.48}, "agreement": "The slab's 3 methods with dispersion agree on the sign, and span 0.10 eV, or 6% of r²SCAN+rVV10's value. RPBE, without dispersion, has the same sign as r²SCAN+rVV10.", "zero_point_term_to_add_eV": {"r²SCAN+rVV10": 0.22}}, {"quantity": "reaction energy", "definition": "The energy of the products apart less that of the reactants apart. It's negative where the step releases energy. The surface after was relaxed from this path's end, and may not be in its lowest form.", "eV": {"r²SCAN+rVV10": -0.6, "CCSD(T) on a cluster": -0.5, "HSE06-D3(BJ)": -0.45, "rev-vdW-DF2": -0.57, "RPBE": -0.94, "ωB97M-V on a cluster": -0.49}, "agreement": "The slab's 3 methods with dispersion agree on the sign, and span 0.15 eV, or 25% of r²SCAN+rVV10's value. RPBE, without dispersion, has the same sign as r²SCAN+rVV10.", "zero_point_term_to_add_eV": {"r²SCAN+rVV10": 0.07}}, {"quantity": "reaction energy before anything leaves", "definition": "The energy of the path's end less that of the reactants apart.", "eV": {"r²SCAN+rVV10": -1.36, "CCSD(T) on a cluster": -1.2, "HSE06-D3(BJ)": -1.18, "rev-vdW-DF2": -1.21, "RPBE": -0.77, "ωB97M-V on a cluster": -1.23}, "agreement": "The slab's 3 methods with dispersion agree on the sign, and span 0.18 eV, or 13% of r²SCAN+rVV10's value. RPBE, without dispersion, has the same sign as r²SCAN+rVV10.", "zero_point_term_to_add_eV": {"r²SCAN+rVV10": 0.15}}, {"quantity": "desorption energy of what leaves", "definition": "The energy of the products apart less that of the path's end. It includes the surface's relaxation afterwards, and no barrier to it was searched for.", "eV": {"r²SCAN+rVV10": 0.76, "CCSD(T) on a cluster": 0.7, "HSE06-D3(BJ)": 0.73, "rev-vdW-DF2": 0.64, "RPBE": -0.17, "ωB97M-V on a cluster": 0.73}, "agreement": "The slab's 3 methods with dispersion agree on the sign, and span 0.12 eV, or 16% of r²SCAN+rVV10's value. RPBE, without dispersion, has the opposite sign to r²SCAN+rVV10.", "zero_point_term_to_add_eV": {"r²SCAN+rVV10": -0.08}}], "rate_constants": {"about": "log₁₀ of rates in s⁻¹ over one saddle at one site, by harmonic transition-state theory. Each takes its method's energies, and r²SCAN+rVV10's quantum vibrations of the atoms that the zero-point terms cover, with those under 50 cm⁻¹ raised to that. The spread is that of the methods with dispersion. It isn't the whole error, since tunnelling, other paths, anharmonic motion and the other atoms' entropy are left out. None is given where a barrier is too low for the theory, or from a molecule that the method binds by under 3kT. They haven't been checked against measurements, and aren't rates of growth or etching.", "tables": [{"of": "From the adsorbed complex over saddle 3. The products lie above this saddle, so the whole step can be far slower. In CCSD(T) on a cluster and RPBE another of the path's rises is larger, so there the step can be slower than this.", "rates": [{"celsius": 25, "log10_per_second": {"r²SCAN+rVV10": 2.9, "CCSD(T) on a cluster": 3.8, "HSE06-D3(BJ)": 1.5, "rev-vdW-DF2": 1.4, "RPBE": 2.8, "ωB97M-V on a cluster": 3.6}, "spread_in_decades": 2.4}, {"celsius": 250, "log10_per_second": {"r²SCAN+rVV10": 7.6, "CCSD(T) on a cluster": 8.1, "HSE06-D3(BJ)": 6.8, "rev-vdW-DF2": 6.7, "RPBE": 7.5, "ωB97M-V on a cluster": 7.9}, "spread_in_decades": 1.4}, {"celsius": 600, "log10_per_second": {"r²SCAN+rVV10": 10.1, "CCSD(T) on a cluster": 10.4, "HSE06-D3(BJ)": 9.6, "rev-vdW-DF2": 9.6, "RPBE": 10.1, "ωB97M-V on a cluster": 10.3}, "spread_in_decades": 0.8}]}, {"of": "Backwards from the path's end over saddle 3. The molecule can desorb instead, so this doesn't rank gases by how readily they react. In CCSD(T) on a cluster another of the path's rises is larger, so there the step can be slower than this.", "rates": [{"celsius": 25, "log10_per_second": {"r²SCAN+rVV10": 4.9, "CCSD(T) on a cluster": 3.9, "HSE06-D3(BJ)": 4.8, "rev-vdW-DF2": 5.4, "RPBE": null, "ωB97M-V on a cluster": 4.5}, "spread_in_decades": 1.5}, {"celsius": 250, "log10_per_second": {"r²SCAN+rVV10": 7.3, "CCSD(T) on a cluster": 6.7, "HSE06-D3(BJ)": 7.2, "rev-vdW-DF2": 7.6, "RPBE": null, "ωB97M-V on a cluster": 7.0}, "spread_in_decades": 0.9}, {"celsius": 600, "log10_per_second": {"r²SCAN+rVV10": 8.5, "CCSD(T) on a cluster": 8.1, "HSE06-D3(BJ)": 8.4, "rev-vdW-DF2": 8.6, "RPBE": null, "ωB97M-V on a cluster": 8.3}, "spread_in_decades": 0.5}]}]}, "notes": ["In the adsorbed complex a proton is already shared or has passed to a base, and no other bond has changed. That is the lowest state found before the highest saddle.", "Where two minima follow each other on the path, the saddle between them wasn't located. They can differ in conformation or in bonding.", "A separate search over sites and conformers found no product of this equation alone that lies more than 0.05 eV below this path's."], "states": {"about": "All of these are r²SCAN+rVV10's, unless a key names another method. An atom's number is its place in the cell, and a bonded neighbour is any atom within about 1.3 times the sum of the covalent radii, which at a saddle can be a mere contact. Energies count from the surface before the step, with any arriving gas far away. An imaginary wavenumber is from DFT's curvature along a direction that the optimiser's model gave, so its size is roughly a lower limit. Stiff vibrations are the harmonic ones above 1300 cm⁻¹, of the atoms around the reacting bonds alone. A slab's gap and edges are those of the whole thin slab at its k-points, surface states and underside included, so they aren't the material's own. Where a molecule has no bound empty level, its LUMO is a state of its box. The dipole is the whole cell's, and is positive where its positive end is on top. Bader's charges are from VASP's smooth valence density, in basins that critic2 found, and in tests lay up to 0.23 e from those of our DFT code (about 6% of Si's, and 10% of H's). ", "in_order": [{"state": "the surface before the step", "is": "a minimum", "lengths_Å": {"Si112–N111": 1.71}, "bonded_neighbours_Å": {"N111": "H122 1.02, Si81 1.70, Si112 1.71"}, "bader_charges_e": {"N111": -2.03, "Si112": 2.98}, "gap_eV": {"r²SCAN+rVV10": 6.01, "HSE06-D3(BJ)": 6.88}, "band_edges_from_the_vacuum_eV": {"r²SCAN+rVV10": {"highest_filled": -7.14, "lowest_empty": -1.13}, "HSE06-D3(BJ)": {"highest_filled": -7.9, "lowest_empty": -1.02}}, "dipole_e_Å": 0.33, "angles_deg": {"Si112–N111–Si81": 124}}, {"state": "the first arriving gas", "is": "a molecule of HF", "lengths_Å": {"F123–H124": 0.92}, "stiff_vibrations_per_cm": [4055], "bonded_neighbours_Å": {"F123": "H124 0.92", "H124": "F123 0.92"}, "bader_charges_e": {"F123": -0.77, "H124": 0.77}, "homo_lumo_gap_eV": {"r²SCAN+rVV10": 9.72, "HSE06-D3(BJ)": 10.73}}, {"state": "the second arriving gas", "is": "a molecule of NH₃", "lengths_Å": {"N125–H126": 1.01}, "stiff_vibrations_per_cm": [1663, 1665, 3449, 3570, 3574], "bonded_neighbours_Å": {"N125": "H127 1.01, H126 1.01, H128 1.01", "H126": "N125 1.01"}, "bader_charges_e": {"N125": -1.23, "H126": 0.41}, "homo_lumo_gap_eV": {"r²SCAN+rVV10": 6.21, "HSE06-D3(BJ)": 6.75}}, {"state": "the adsorbed complex", "is": "a minimum off the path, the lowest that was found before the step's heavy atoms react, which may lie at another site", "energy_eV": -1.68, "lengths_Å": {"N125–H124": 1.11, "F123–H124": 1.39, "N125–H126": 1.02, "F123–H103": 1.48, "F123–H110": 1.58}, "bonded_neighbours_Å": {"H103": "O99 1.01", "H110": "O107 0.99", "F123": "none", "H124": "N125 1.11", "N125": "H127 1.02, H126 1.02, H128 1.03, H124 1.11", "H126": "N125 1.02"}, "bader_charges_e": {"H103": 0.71, "H110": 0.71, "F123": -0.79, "H124": 0.63, "N125": -1.36, "H126": 0.5, "sum over the atoms from the gas": 0.05}, "gap_eV": {"r²SCAN+rVV10": 6.25, "HSE06-D3(BJ)": 7.17}, "dipole_e_Å": 0.25}, {"state": "the path's start", "is": "a minimum", "energy_eV": -1.23, "lengths_Å": {"Si112–F123": 2.96, "N125–H124": 1.48, "N111–H126": 3.49, "F123–H124": 1.01, "N125–H126": 1.02, "Si112–N111": 1.72}}, {"state": "saddle 1", "is": "a saddle", "energy_eV": -1.16, "lengths_Å": {"Si112–F123": 2.21, "N125–H124": 1.28, "N111–H126": 3.19, "F123–H124": 1.14, "N125–H126": 1.02, "Si112–N111": 1.74}, "angles_deg": {"H124–F123–Si112": 122, "N111–Si112–F123": 87, "F123–H124–N125": 178, "H126–N125–H124": 109, "N125–H126–N111": 104, "Si112–N111–H126": 106}, "bonded_neighbours_Å": {"N111": "H122 1.01, Si81 1.68, Si112 1.74", "F123": "H124 1.14, Si112 2.21", "H124": "F123 1.14, N125 1.28", "N125": "H128 1.02, H127 1.02, H126 1.02, H124 1.28", "H126": "N125 1.02"}, "bader_charges_e": {"N111": -2.01, "Si112": 2.96, "F123": -0.81, "H124": 0.65, "N125": -1.3, "H126": 0.51}, "gap_eV": {"r²SCAN+rVV10": 5.28, "HSE06-D3(BJ)": 6.18}, "dipole_e_Å": 0.02}, {"state": "intermediate 1", "is": "a minimum", "energy_eV": -1.25, "lengths_Å": {"Si112–F123": 1.82, "N125–H124": 1.08, "N111–H126": 2.88, "F123–H124": 1.47, "N125–H126": 1.03, "Si112–N111": 1.76}}, {"state": "intermediate 2", "is": "a minimum", "energy_eV": -1.22, "lengths_Å": {"Si112–F123": 1.73, "N125–H124": 1.03, "N111–H126": 1.72, "F123–H124": 1.88, "N125–H126": 1.08, "Si112–N111": 1.81}}, {"state": "saddle 2", "is": "a saddle", "energy_eV": -1.14, "lengths_Å": {"Si112–F123": 1.7, "N125–H124": 1.02, "N111–H126": 1.31, "F123–H124": 2.04, "N125–H126": 1.31, "Si112–N111": 1.87}, "angles_deg": {"H124–F123–Si112": 127, "N111–Si112–F123": 91, "F123–H124–N125": 117, "H126–N125–H124": 103, "N125–H126–N111": 172, "Si112–N111–H126": 107}, "imaginary_wavenumber_per_cm": 751, "bonded_neighbours_Å": {"N111": "H122 1.02, H126 1.31, Si81 1.74, Si112 1.87", "F123": "Si112 1.70", "H124": "N125 1.02", "N125": "H127 1.02, H124 1.02, H128 1.02, H126 1.31", "H126": "N111 1.31, N125 1.31"}, "bader_charges_e": {"N111": -1.86, "Si112": 3.0, "F123": -0.88, "H124": 0.51, "N125": -1.28, "H126": 0.52}, "gap_eV": {"r²SCAN+rVV10": 5.65, "HSE06-D3(BJ)": 6.54}, "dipole_e_Å": -0.07}, {"state": "intermediate 3", "is": "a minimum", "energy_eV": -1.25, "lengths_Å": {"Si112–F123": 1.68, "N125–H124": 1.01, "N111–H126": 1.08, "F123–H124": 2.23, "N125–H126": 1.74, "Si112–N111": 1.92}}, {"state": "intermediate 4", "is": "a minimum", "energy_eV": -1.25, "lengths_Å": {"Si112–F123": 1.68, "N125–H124": 1.01, "N111–H126": 1.08, "F123–H124": 2.24, "N125–H126": 1.74, "Si112–N111": 1.93}}, {"state": "saddle 3", "is": "a saddle", "energy_eV": -1.05, "lengths_Å": {"Si112–F123": 1.64, "N125–H124": 1.01, "N111–H126": 1.06, "F123–H124": 2.75, "N125–H126": 1.83, "Si112–N111": 2.11}, "angles_deg": {"H124–F123–Si112": 111, "N111–Si112–F123": 80, "F123–H124–N125": 97, "H126–N125–H124": 107, "N125–H126–N111": 168, "Si112–N111–H126": 102}, "bonded_neighbours_Å": {"N111": "H122 1.02, H126 1.06, Si81 1.75, Si112 2.11", "F123": "Si112 1.64", "H124": "N125 1.01", "N125": "H124 1.01, H128 1.02, H127 1.02", "H126": "N111 1.06"}, "bader_charges_e": {"N111": -1.75, "Si112": 3.02, "F123": -0.86, "H124": 0.43, "N125": -1.26, "H126": 0.53}, "gap_eV": {"r²SCAN+rVV10": 5.55, "HSE06-D3(BJ)": 6.4}, "dipole_e_Å": 0.1}, {"state": "the path's end", "is": "a minimum", "energy_eV": -1.36, "lengths_Å": {"Si112–F123": 1.59, "N125–H124": 1.02, "N111–H126": 1.02, "F123–H124": 4.3, "N125–H126": 2.11, "Si112–N111": 3.37}, "bonded_neighbours_Å": {"N111": "H122 1.02, H126 1.02, Si81 1.70", "F123": "Si112 1.59", "H124": "N125 1.02", "N125": "H124 1.02, H128 1.02, H127 1.02", "H126": "N111 1.02"}, "bader_charges_e": {"N111": -1.71, "Si112": 3.02, "F123": -0.85, "H124": 0.43, "N125": -1.27, "H126": 0.49}, "gap_eV": {"r²SCAN+rVV10": 5.28, "HSE06-D3(BJ)": 6.16}, "dipole_e_Å": 0.51}, {"state": "the surface after the step", "is": "a minimum", "lengths_Å": {"N111–H126": 1.01}, "stiff_vibrations_per_cm": [1583, 3484, 3586], "bonded_neighbours_Å": {"N111": "H126 1.01, H122 1.02, Si81 1.71", "H126": "N111 1.01"}, "bader_charges_e": {"N111": -1.68, "H126": 0.46}, "gap_eV": {"r²SCAN+rVV10": 6.04, "HSE06-D3(BJ)": 6.97}, "band_edges_from_the_vacuum_eV": {"r²SCAN+rVV10": {"highest_filled": -7.46, "lowest_empty": -1.41}, "HSE06-D3(BJ)": {"highest_filled": -8.25, "lowest_empty": -1.28}}, "dipole_e_Å": 0.07}, {"state": "the first leaving gas", "is": "a molecule of NH₃", "lengths_Å": {"N125–H124": 1.01}, "stiff_vibrations_per_cm": [1661, 1662, 3443, 3564, 3565], "bonded_neighbours_Å": {"H124": "N125 1.01", "N125": "H128 1.01, H127 1.01, H124 1.01"}, "bader_charges_e": {"H124": 0.39, "N125": -1.2}, "homo_lumo_gap_eV": {"r²SCAN+rVV10": 6.21, "HSE06-D3(BJ)": 6.76}}, {"state": "the second leaving gas", "is": "a molecule of SiC₂H₆F₂", "lengths_Å": {"Si112–F123": 1.59}, "bonded_neighbours_Å": {"F123": "Si112 1.59"}, "bader_charges_e": {"Si112": 3.04, "F123": -0.85}, "homo_lumo_gap_eV": {"r²SCAN+rVV10": 7.62, "HSE06-D3(BJ)": 8.0}}]}, "structures": {"about": "Positions in Å of the reacting groups and the atoms that hold them, with the vacuum along +z. The minima and saddles are r²SCAN+rVV10's. The slab is periodic in its plane, so two bonded atoms may be printed a cell apart."}, "notes_on_the_results": {"doubts": ["The path's start lies 0.46 eV above the adsorbed complex. No path up to it was converged, so a higher saddle may lie there."]}, "run_times": ["relaxations with the learned potential PET-MAD and D3(BJ) (122 atoms): 138 s on 8 vCPUs (Intel Xeon).", "search for the step's paths with the learned potential PET-MAD and D3(BJ) (128 atoms): 7,019 s on 16 vCPUs (AMD EPYC).", "starts for a second search with the learned potential PET-MAD and D3(BJ) (128 atoms): 673 s on 8 vCPUs (AMD EPYC).", "searches for saddles and their ends with a learned potential, and not DFT (128 atoms): 136 s on one shared H100.", "single points on a second search's paths with the learned potential PET-MAD and D3(BJ) (128 atoms): 300 s on 4 vCPUs (AMD EPYC).", "search for the lowest product with the learned potential PET-MAD and D3(BJ), 2 runs (124 to 128 atoms): 302 to 377 s each on 16 vCPUs (AMD EPYC, Intel Xeon).", "first guesses at the step's saddles with the learned potential PET-MAD and D3(BJ) (124 atoms): 329 s on 16 vCPUs (Intel Xeon).", "relaxations with a learned potential, and not DFT (113 atoms): 31 s on one shared H100.", "checks of the proposed structures with the learned potential PET-MAD and D3(BJ) (124 atoms): 76 s on 8 vCPUs (AMD EPYC).", "search for adsorbed complexes with the learned potential PET-MAD and D3(BJ), 2 runs (128 atoms): 1,051 to 1,154 s each on 16 vCPUs (AMD EPYC, Intel Xeon).", "single points of a molecule or a capped cluster in HSE06-D3(BJ), ωB97M-V, r²SCAN+rVV10, in a triple-zeta basis, in PySCF, 11 runs (2 to 22 atoms): 8 to 129 s each on 8 vCPUs (AMD EPYC).", "CCSD(T) of a molecule or a capped cluster in a triple-zeta basis, with MP2 in a quadruple-zeta one, in PySCF, 6 runs (2 to 16 atoms): 7 to 117 s each on 8 vCPUs (AMD EPYC).", "CCSD(T) of a molecule or a capped cluster in a triple-zeta basis, with MP2 in a quadruple-zeta one, in PySCF, 5 runs (22 atoms): 386 to 604 s each on 16 vCPUs (AMD EPYC, Intel Xeon)."]}